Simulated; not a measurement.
{"material": "Pm-3m TiTc(100) on P4/nmm TaMoN(001)", "family": "joints between two conductors", "design": {"substrate": "TaMoN", "film": "TiTc", "fit": 1}, "method": "One abrupt interface between two stoichiometric slabs in vacuum, at 0 K, with the film strained to the substrate. Indices are on the axes of each space group's standard setting. Each crystal was relaxed beforehand in r²SCAN+rVV10 in VASP. The learned potential PET-MAD ranked its faces and endings, and with D3 chose the arrangement, and but for magnetic metals and some other magnets set the film's thinning and inner displacements and each slab's far face, which DFT holds as they are. r²SCAN+rVV10 in our DFT code (PAW, 480 eV, dipole correction) relaxed up to 6 Å on each side of the interface, and the same atoms of each slab alone, for up to three pairs of endings. The values are those of the pair with the highest work of separation less the cost of its two cuts, which is the potential's less what the bare slabs gain in DFT.", "check_against_measurements": {"summary": "The works were compared with published values for 30 pairs. The 6 pairs of solid elements, whose values rest on estimated surface energies, were 0.27 J/m² off (root mean square), but the 24 of a metal on a carbide, nitride or boride, mostly measured as liquid drops and then raised by 28% (the median by which the solid metals' calculated surface energies exceed their liquids' measured surface tensions), were 1.3 J/m² too high on average, and their differences hardly beat predicting none (1.15 against 1.26 J/m²). The work functions of 41 faces, nearly all of elements, were 0.31 eV off, and 0.11 eV too low on average. Works between other compounds, and the distance, are unchecked. About a fifth of the library was added after this comparison: most of its magnets, ordered alloys and semimetals, every crystal of over 24 atoms, and those with Pr, Nd or a noble gas.", "properties": {"work of separation": {"bar": "missed, with an error in a change of 1.18 J/m², against a bar of 0.45 and 1.44 for predicting no change", "least_change_taken_as_resolved": "1.45 J/m²"}, "contact potential": {"bar": "missed, with an error in a change of 0.41 eV, against a bar of 0.30 and 0.82 for predicting no change", "least_change_taken_as_resolved": "0.45 eV"}}}, "warnings": ["Nothing tests how far the two crystals would react in time, or whether this interface could be grown. Other faces, endings or oxygen contents can give very different values."], "substrate": {"formula": "TaMoN", "space_group": "P4/nmm", "lattice_lengths_A": [3.072, 3.072, 7.81], "face": "(001)", "cells_in_the_ending": 1, "outer_planes_before_relaxing": "N, Ta at 0.3 Å, Mo at 2.2 Å", "on_the_relaxed_bare_face": "each element's outermost atom lies at a depth of 0.0 Å for N, 0.4 Å for Ta and 2.2 Å for Mo", "bare_work_function_eV": 2.73}, "film": {"formula": "TiTc", "space_group": "Pm-3m", "lattice_lengths_A": [3.088, 3.088, 3.088], "face": "(100)", "cells_in_the_ending": 1, "outer_planes_before_relaxing": "Tc, Ti at 1.5 Å", "on_the_relaxed_bare_face": "each element's outermost atom lies at a depth of 0.0 Å for Tc and 1.4 Å for Ti", "note": "The lattice lengths are the unstrained crystal's, and the bare levels the strained film's.", "bare_work_function_eV": 4.1}, "fit": "1 cell of TiTc(100) on 1 of TaMoN(001), with [001] along [100], in 9.4 Å² and 20 atoms; the film is strained by −0.5% and −0.5% in the plane and +0.5% along its normal", "values": {"work_of_separation_J_per_m2": 4.53, "shortest_distance_across_A": 2.08, "contact_potential_eV": 1.37}, "standard_errors": {}, "definitions": {"work_of_separation_J_per_m2": "The energy to part the interface into two relaxed slabs, with the film still strained.", "shortest_distance_across_A": "The shortest distance between an atom of the substrate and one of the film.", "contact_potential_eV": "The film's work function less the substrate's, on the bare faces that join."}, "search": ["the learned potential PET-MAD, with D3's dispersion, relaxed 32 placings of 2 pairs of endings, and has a work of separation of 5.34 J/m² for this one", "TaMoN ends, before relaxing and in one cell of its face, in N, Ta at 0.3 Å, Mo at 2.2 Å", "TiTc ends, before relaxing and in one cell of its face, in Tc, Ti at 1.5 Å"], "other_endings": ["in the same DFT with TiTc ending in Ti, Tc at 1.5 Å, which ranks 0.29 J/m² behind: contact potential +0.64 eV and work of separation 4.24 J/m², with a bare work function of 3.37 eV for TiTc and Ti–N nearest across (its joined cell's furthest atom, of Ti, moved 0.15 Å)"], "bonding": "shortest distance across 2.08 Å (Tc–N, the film's atom first); contacts within 1.17 times their covalent radii and 0.7 Å of both atoms' shortest: Tc–N 10.6 per nm² at 2.08 Å, Ti–Ta 10.6 per nm² at 3.40 Å", "structure": {"cell_A": [[3.072, 0.0, 0.0], [0.0, 3.072, 0.0], [0.0, 0.0, 40.32]], "symbols": "N Ta Mo Mo Ta N N Ta Mo Mo Ta N Ti Tc Ti Tc Ti Tc Ti Tc", "substrate_atoms": 12, "positions_from_the_learned_potential_A": [[3.07, 1.53, 7.08], [1.53, 3.07, 7.44], [3.07, 1.53, 9.28], [1.53, 3.07, 10.76], [0.0, 1.54, 12.6], [1.54, 0.0, 12.94], [0.0, 1.54, 14.85], [1.54, 0.0, 15.19], [3.07, 1.53, 17.03], [1.53, 3.07, 18.52], [0.0, 1.54, 20.81], [1.54, 0.0, 20.53], [0.0, 1.54, 33.24], [1.53, 0.0, 31.94], [3.07, 1.54, 30.31], [1.53, 0.0, 28.81], [3.07, 1.54, 27.24], [1.53, 0.0, 25.7], [3.07, 1.54, 24.16], [1.53, 0.0, 22.61]], "relaxed_positions_A": [[3.07, 1.53, 7.08], [1.53, 3.07, 7.44], [3.07, 1.53, 9.28], [1.53, 3.07, 10.76], [0.0, 1.54, 12.6], [1.54, 0.0, 12.94], [0.0, 1.54, 14.85], [1.54, 0.0, 15.19], [3.07, 1.54, 17.03], [1.54, 3.07, 18.52], [-0.0, 1.54, 20.76], [1.54, 0.0, 20.57], [0.0, 1.54, 33.27], [1.54, 0.0, 31.98], [3.07, 1.54, 30.34], [1.53, 0.0, 28.84], [3.07, 1.54, 27.27], [1.53, 0.0, 25.73], [3.07, 1.54, 24.16], [1.53, 0.0, 22.65]], "largest_force_eV_per_A": 0.05}, "run_times": ["structure search with the learned potential PET-MAD and D3 (20 atoms): 110 s on 16 vCPUs (AMD EPYC).", "r²SCAN+rVV10 relaxation of a slab in our DFT code, 5 runs (8 to 20 atoms): 24 to 55 s each on 16 vCPUs (Intel Xeon).", "r²SCAN+rVV10 single point of a slab in our DFT code, 5 runs (8 to 20 atoms): 13 to 44 s each on 16 vCPUs (Intel Xeon)."]}